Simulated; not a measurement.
{"formula": "ZnCoAl4O8", "space_group": "F-43m", "property": "lattice thermal conductivity", "of": {"temperature_K": 600}, "method": {"name": "the phonons' Boltzmann equation with three-phonon, four-phonon and isotope scattering but none by spins, and wave-like tunnelling between branches, on forces from r²SCAN+U", "program": "The DFT code, phono3py 4.13 and FourPhonon 1.3, with our own scripts for the force constants", "known_error": "In our test of r²SCAN near 300 K on 44 crystals that are bonded in three dimensions, it lay typically 13% above single crystals' measured values and 50% above polycrystals', and one in ten was off by a factor of 2. None of those was a metal or a magnet, or held hydrogen."}, "notes": ["The conductivity is a mean over directions, for the perfect lattice as it is at 0 K, whether or not that survives to this temperature.", "The force constants were fitted to the forces in 28 randomly displaced supercells, with Born charges found by perturbation theory with PBEsol+U, on the crystal as relaxed in that, with a U of 3.32 eV on Co.", "The strongest bonds set the cubic forces' share, which says little of a loosely held atom.", "The carriers' medians are weighted by the heat that each mode carries, and that of the free path needn't be the product of the other two. These medians follow whichever modes still carry the heat, so more scattering can raise them.", "Branches are counted from the lowest at each wavevector.", "The phonons' mesh has 729 wavevectors, and a listed mode's share of the heat is that of all its equivalent wavevectors together. The modes nearest Γ also stand for the longer waves that the mesh misses, so their shares, and those of the lowest frequencies, depend on the mesh.", "Tunnelling between branches is in the conductivity, and is left out of the shares of the heat and of the medians.", "The crystal is taken as perfectly ordered, and any mixing of its elements on one kind of site, as in a solid solution, would usually lower the conductivity, and greatly if their masses differ widely.", "An element's sites are numbered in the order in which the structure lists them.", "The heat capacity and the diffusivity too are the vibrations' alone.", "Wavevectors q are in the reciprocal axes of the conventional cell.", "The remaining notes are on the crystal's structure and ground state.", "In our tests on oxides, the gap in r²SCAN with a U missed measured ones by 0.5 eV on average, and was about as often too wide as too narrow.", "r²SCAN+U can choose the wrong magnetic order, or give one to a crystal that really has none."], "values": {"conductivity_W_per_m_K": 13, "isotopically_pure_conductivity_W_per_m_K": 13, "conductivity_in_100_nm_grains_W_per_m_K": 8.8, "frequency_below_which_heat_is_carried_in_100_nm_grains_cm-1": {"50%": 128, "90%": 410}, "percent_of_heat_by_the_lowest_three_branches_in_100_nm_grains": 66, "lattice_thermal_diffusivity_mm2_per_s": 3.2, "isochoric_heat_capacity_MJ_per_m3_K": 3.93, "heat_carriers": {"median_free_path_nm": 38, "median_speed_km_per_s": 4.3, "median_lifetime_ps": 6.9, "percent_of_heat_capacity_that_carries_half_the_heat": 0.85}, "frequency_below_which_heat_is_carried_cm-1": {"50%": 109, "90%": 333}, "percent_of_heat_by_frequency_cm-1": {"0 to 50": 9, "50 to 100": 35, "100 to 150": 29, "150 to 200": 4, "200 to 250": 2, "250 to 300": 7, "300 to 350": 5, "350 to 400": 1, "400 to 450": 2, "over 450": 5}, "percent_of_heat_by_branch": {"1": 25, "2": 28, "3": 23, "4": 1, "5": 0, "6": 1, "7 to 42": 22}, "modes_that_carry_the_most_heat": [{"branch": 3, "at": "q = (1/9, 1/9, 1/9)", "equivalent_wavevectors": 8, "frequency_cm-1": 74, "speed_km_per_s": 9.1, "lifetime_ps": 19, "percent_of_heat": 8.3}, {"branch": 1, "at": "q = (1/9, 1/9, 1/9)", "equivalent_wavevectors": 8, "frequency_cm-1": 35, "speed_km_per_s": 4.3, "lifetime_ps": 40, "percent_of_heat": 4.1}, {"branch": 2, "at": "q = (1/9, 1/9, 1/9)", "equivalent_wavevectors": 8, "frequency_cm-1": 35, "speed_km_per_s": 4.3, "lifetime_ps": 40, "percent_of_heat": 4.1}, {"branch": 3, "at": "q = (1/3, 1/9, 1/9)", "equivalent_wavevectors": 24, "frequency_cm-1": 128, "speed_km_per_s": 7.5, "lifetime_ps": 6.0, "percent_of_heat": 3.9}, {"branch": 2, "at": "q = (1/3, 1/9, 1/9)", "equivalent_wavevectors": 24, "frequency_cm-1": 77, "speed_km_per_s": 4.8, "lifetime_ps": 13, "percent_of_heat": 3.5}, {"branch": 1, "at": "q = (1/3, 1/9, 1/9)", "equivalent_wavevectors": 24, "frequency_cm-1": 71, "speed_km_per_s": 5.2, "lifetime_ps": 11, "percent_of_heat": 3.4}, {"branch": 3, "at": "q = (2/9, 0, 0)", "equivalent_wavevectors": 6, "frequency_cm-1": 73, "speed_km_per_s": 7.9, "lifetime_ps": 14, "percent_of_heat": 3.3}, {"branch": 3, "at": "q = (2/9, 2/9, 0)", "equivalent_wavevectors": 12, "frequency_cm-1": 113, "speed_km_per_s": 7.8, "lifetime_ps": 8.4, "percent_of_heat": 3.2}], "heat_capacity_weighted_anharmonic_linewidth_percent_of_frequency": 1.9, "cubic_forces_at_classical_thermal_displacements_percent_of_harmonic": 18, "four_phonon_percent_of_heat_carrying_phonons_scattering": 6, "tunnelling_percent_of_conductivity": 9}, "structure": {"cell": {"a": 8.093}, "sites": [["Zn", "4a", 0, 0, 0], ["Co", "4c", 0.25, 0.25, 0.25], ["Al", "16e", 0.6249, 0.6249, 0.6249], ["O", "16e", 0.3896, 0.3896, 0.3896], ["O", "16e", 0.8608, 0.8608, 0.8608]], "relaxed_in": "r²SCAN+U (U = 2.3 eV on Co)", "starting_structure": "a calculated one, made by putting other elements into a structure from the Materials Project or the Crystallography Open Database and relaxing it with the learned potential PET-OMat"}, "ground_state": {"method": "r²SCAN+U", "program": "dft", "energy_above_hull_meV_per_atom": 1, "magnetic_order": "antiferromagnetic"}, "notes_on_the_results": {"notes": ["The forces are those of the antiferromagnetic state that was calculated, at 0 K. Its spins or orbitals then have less symmetry than the crystal, so the fit averages the force constants over their domains, and misses the harmonic forces by 0.5%. Heat that the spins carry is left out, and so is their scattering of phonons. That scattering would lower the lattice's part, above all where the spins are disordered. In our test at 300 K, MnF₂, MnO and MnTe, and NiO and Fe₂O₃ with a U, came out at 0.7 to 1.4 times their measured conductivities, but Cr₂O₃ at 3.4 times.", "The conductivity would be 6% higher without four-phonon scattering, and unchanged in the relaxation-time approximation.", "Our own correction for the longest sound waves, which phono3py's mesh samples poorly, gives 12% of the conductivity.", "The grains' walls are taken to scatter every phonon. The conductivity in grains includes 1.0 W/(m K) of tunnelling, which was calculated again with the walls' scattering added to the modes' widths.", "Tunnelling isn't calculated again for the mean values without four-phonon scattering and with one isotope of each element, but is held at 1.1 W/(m K).", "By the fitted force constants, the lowest optical mode at Γ is 197 cm⁻¹, with 64% of its kinetic energy on Zn and 27% on Co; and the lowest mode of the waves that double the cell, at L, is 122 cm⁻¹, moving the atoms mostly across the wavevector, with 30% of its kinetic energy on O (15% on O2 and 15% on O1), 28% on Al, 25% on Zn and 16% on Co. A mode can be low because its atoms are heavy, so these shares needn't show which atom is held most loosely.", "A separate calculation of its harmonic spectrum, by frozen waves, found no imaginary mode at its own wavevectors."]}, "run_times": {"this_property": ["Drawing of randomly displaced supercells: 2 s on 4 vCPUs (Intel Xeon).", "r²SCAN+U single point, 20 runs (spin-polarised): from 20 s (84 atoms, 2×2×2 k-mesh) to 2.2 min (140 atoms, 4 k-points) on 16 vCPUs, summing to 15 min.", "r²SCAN+U single point, 5 runs (spin-polarised): from 4 s (112 atoms, 2×2×2 k-mesh) to 5 s (140 atoms, 2×2×2 k-mesh) on one H100 GPU, summing to 22 s.", "r²SCAN+U single point, 7 runs (spin-polarised): from 74 s (112 atoms, 6 k-points) to 8.0 min (112 atoms, 2×2×2 k-mesh) on 4 vCPUs, summing to 24 min.", "PBEsol+U single point, 3 runs (28 atoms, spin-polarised): from 19 s (36 k-points) to 54 s (150 k-points) on 4 vCPUs (Intel Xeon), summing to 95 s.", "PBEsol+U search for the lowest filling of the orbitals (28 atoms, 8 k-points, spin-polarised, light settings): 24 s on 4 vCPUs (AMD EPYC 7R43).", "PBEsol+U relaxation (28 atoms, 36 k-points, spin-polarised, 5 steps): 25 s on 4 vCPUs (AMD EPYC).", "PBEsol+U single point with band energies, 3 runs (28 atoms, 150 k-points, spin-polarised): from 53 s (bands at 12 k-points) to 2.1 min (bands at 66 k-points) on 4 vCPUs, summing to 4.5 min.", "PBEsol+U DFPT permittivity and Born charges with their ground state (28 atoms, 36 k-points, 144-point k-mesh for the field's response in a reduced basis, spin-polarised): 95 s on 16 vCPUs (AMD EPYC).", "phono3py and FourPhonon, phonon Boltzmann transport with three-phonon scattering and randomly sampled four-phonon processes, after a fit of force constants to given forces (14 atoms, 729 three-phonon q-points): 84 s on 16 vCPUs (AMD EPYC).", "Together these used 6.8 vCPU-hours and 22 s of an H100."]}}